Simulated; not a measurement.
{"formula": "K2Pb3(CO3)3F2", "space_group": "P6_3/mmc", "property": "orbital make-up of the electronic states", "method": {"name": "r²SCAN+rVV10, with Löwdin's projections of the states", "program": "our DFT code", "known_error": "In our tests on 61 crystals, our DFT code and VASP agreed within 0.05 eV on a centre and 1 point on a share nine times in ten, but another choice of orbitals often changes a share by 10 to 60% of itself, and typically moves a centre by 0.1 eV, or by 0.3 for an early metal's d and 0.7 for a metal's p."}, "notes": ["Our DFT code projects the states on free atoms' orbitals, made orthogonal by Löwdin's method, and our own script averages over energy, so counts and shares are approximate.", "A shell's centre is the mean energy of the middle 80% of its filled states, over all its element's atoms, and its marks are the means around their 10% and 90% points. Its count includes its share of the bonds, so a formally empty shell has one too.", "What a shell has below the lowest energy that is counted, as in the 2s bands of N, O and F, is left out, so its count can be short.", "Energies are from the valence-band top, and states are counted down to −12 eV, or −17 for K 3p and Pb 6s. A shell may have gaps between its marks, so its centre is a mean and needn't be a level. Weight in a distant band can pull a mark far out, and the centre too.", "The shares of the highest filled and the lowest empty state are means over any states that are degenerate with them. Those within 0.3 eV can differ, since a flatter band nearby can outweigh that state.", "The rest of the states lies in shells that aren't named, such as most elements' outer s, or in no orbital, as between the atoms. Most metals' empty p shells aren't projected on, so their neighbours' counts and shares take in part of that weight.", "These states are calculated without spin–orbit coupling, which would split Pb 6p.", "The remaining notes are on the crystal's structure and ground state.", "The gap in r²SCAN+rVV10 is typically 20 to 30% too narrow, by our tests.", "With spin–orbit coupling a gap in r²SCAN+rVV10 is usually too narrow, so it needn't be nearer the real one than the gap without."], "caution": "The crystal's structure or ground state is in some doubt; see the notes after the results.", "structure": {"cell": {"a": 5.272, "c": 23.001}, "sites": [["K", "4f", "1/3", "2/3", 0.6533], ["Pb", "2c", "1/3", "2/3", 0.25], ["Pb", "4f", "1/3", "2/3", 0.0463], ["C", "2b", 0, 0, 0.25], ["C", "4e", 0, 0, 0.0649], ["O", "6h", 0.8589, 0.7178, 0.25], ["O", "12k", 0.1411, 0.2822, 0.5646], ["F", "4f", "1/3", "2/3", 0.1451]], "relaxed_in": "r²SCAN+rVV10", "starting_structure": "a measured one from the Crystallography Open Database"}, "values": {"filled_shells": {"K 3p": {"electrons_per_atom": 6.0, "centre_eV": -11.76, "lower_mark_eV": -11.8, "upper_mark_eV": -11.7}, "Pb 6s": {"electrons_per_atom": 1.9, "centre_eV": -5.2, "lower_mark_eV": -8.1, "upper_mark_eV": -0.6}, "Pb 6p": {"electrons_per_atom": 0.9, "centre_eV": -3.62, "lower_mark_eV": -7.4, "upper_mark_eV": -1.1}, "C 2p": {"electrons_per_atom": 1.4, "centre_eV": -5.98, "lower_mark_eV": -6.6, "upper_mark_eV": -5.2}, "O 2p": {"electrons_per_atom": 4.8, "centre_eV": -3.24, "lower_mark_eV": -7.1, "upper_mark_eV": -0.7}, "F 2p": {"electrons_per_atom": 5.6, "centre_eV": -3.41, "lower_mark_eV": -5.1, "upper_mark_eV": -2.5}}, "shares_within_0.3_eV_of_the_valence_band_top_percent": {"O 2p": 63, "Pb 6s": 25, "F 2p": 7, "Pb 6p": 3, "the rest": 1}, "shares_within_0.3_eV_of_the_conduction_band_bottom_percent": {"Pb 6p": 67, "C 2p": 15, "O 2p": 3, "Pb 6s": 1, "F 2p": 1, "the rest": 13}, "shares_of_the_highest_filled_state_percent": {"O 2p": 55, "Pb 6s": 32, "F 2p": 9, "Pb 6p": 3, "the rest": 1}, "shares_of_the_lowest_empty_state_percent": {"Pb 6p": 67, "C 2p": 16, "O 2p": 2, "Pb 6s": 1, "the rest": 14}}, "ground_state": {"method": "r²SCAN+rVV10", "program": "our DFT code", "energy_above_hull_meV_per_atom": 2, "magnetic_order": "none"}, "notes_on_the_results": {"notes": ["The highest energy at which K 3p holds most of the states is −11.69 eV, and the next band begins 2.60 eV above that.", "The remaining notes are on the crystal's structure and ground state.", "The ground state's band edges weren't searched for again with spin–orbit coupling, so its gap with that may be too wide."]}, "run_times": {"this_property": ["Our DFT code, r²SCAN+rVV10 single point with density of states (38 atoms, 108 k-points, 432-point k-mesh for the density of states): 44 s on 16 vCPUs (AMD EPYC)."]}}